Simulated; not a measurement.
{"formula": "Ti2Ta3W2", "space_group": "C2/m", "property": "orbital make-up of the electronic states", "method": {"name": "r²SCAN, with Löwdin's projections of the states", "program": "our DFT code", "known_error": "In our tests on 61 crystals, our DFT code and VASP agreed within 0.05 eV on a centre and 1 point on a share nine times in ten, but another choice of orbitals often changes a share by 10 to 60% of itself, and typically moves a centre by 0.1 eV, or by 0.3 for an early metal's d and 0.7 for a metal's p."}, "notes": ["Our DFT code projects the states on free atoms' orbitals, made orthogonal by Löwdin's method, and our own script averages over energy, so counts and shares are approximate.", "A shell's centre is the mean energy of the middle 80% of its filled states, over all its element's atoms, and its marks are the means around their 10% and 90% points. Its count includes its share of the bonds, so a formally empty shell has one too.", "Energies are from the Fermi level, and states are counted down to −17 eV. A shell may have gaps between its marks, so its centre is a mean and needn't be a level. Weight in a distant band can pull a mark far out, and the centre too.", "Densities of states are of both spins, and are converged to about 5%, except beside narrow peaks and in dips. Those at the Fermi level are averaged over about 0.1 eV, so beside a steep edge they take in its tail.", "The rest of the states lies in shells that aren't named, such as most elements' outer s, or in no orbital, as between the atoms. Most metals' empty p shells aren't projected on, so their neighbours' counts and shares take in part of that weight.", "These states are calculated without spin–orbit coupling, which would split Ta 5d and W 5d."], "structure": {"cell": {"a": 10.205, "b": 3.238, "c": 7.309, "beta": 99.21}, "sites": [["Ti", "4i", 0.4184, 0, 0.2911], ["Ta", "2a", 0, 0, 0], ["Ta", "4i", 0.1453, 0, 0.4125], ["W", "4i", 0.2866, 0, 0.8664]], "relaxed_in": "r²SCAN", "starting_structure": "a calculated one from the Alexandria database"}, "values": {"filled_shells": {"Ti 3d": {"electrons_per_atom": 2.9, "centre_eV": -1.38, "lower_mark_eV": -3.5, "upper_mark_eV": -0.2}, "Ta 5d": {"electrons_per_atom": 4.1, "centre_eV": -1.88, "lower_mark_eV": -3.9, "upper_mark_eV": -0.4}, "W 5d": {"electrons_per_atom": 5.1, "centre_eV": -2.14, "lower_mark_eV": -4.0, "upper_mark_eV": -0.6}}, "states_at_the_fermi_level_per_eV_per_atom": 1.15, "mean_states_per_eV_per_atom_in_ranges_from_the_fermi_level": {"−1.5 to 0 eV": 1.29, "−0.3 to 0 eV": 1.2, "0 to 0.3 eV": 1.08, "0 to 1.5 eV": 0.65}, "shares_at_the_fermi_level_percent": {"Ta 5d": 35, "Ti 3d": 34, "W 5d": 15, "the rest": 16}, "states_at_the_fermi_level_per_eV_per_atom_of_its_element": {"Ti 3d": 1.38, "Ta 5d": 0.94, "W 5d": 0.62}}, "ground_state": {"method": "r²SCAN", "program": "our DFT code", "energy_above_hull_meV_per_atom": 69, "magnetic_order": "none"}, "notes_on_the_results": {"notes": ["Within 1.5 eV of the Fermi level the density of states, per eV and atom and averaged over about 0.1 eV, is highest (1.43) at −0.85 eV. It stays above half of that from −2.12 to +0.62 eV, which reaches beyond those 1.5 eV. Within 1.5 eV of the Fermi level it is lowest (0.35) at +1.35 eV."]}, "run_times": {"this_property": ["Our DFT code, r²SCAN single point with density of states (7 atoms, 720 k-points, 3,969-point k-mesh for the density of states): 39 s on 16 vCPUs (AMD EPYC)."]}}